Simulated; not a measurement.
{"formula": "PaMnFeP2", "space_group": "I-4m2", "property": "Mössbauer parameters", "of": {"nucleus": "57Fe"}, "method": {"name": "r²SCAN", "program": "dft", "known_error": "In our tests its isomer shifts missed 37 measured ones by 0.07 mm/s on average, and its splittings were typically a quarter off, but far more in FeSi, FeP and FeSe and where d orbitals are nearly degenerate."}, "notes": ["The parameters are for atoms at rest. Velocities are for the γ ray of 14.41 keV. The splitting has the sign of eQVzz, for the excited level's tabulated quadrupole moment Q of +160 mb (Stone, IAEA, INDC(NDS)-0833, 2021).", "The isomer shift is against α-iron, at room temperature, from the density at the nucleus by a straight line that is fitted to the measured shifts of 37 sites.", "Spin–orbit coupling is left out, which can move the gradients at and beside Pa. In our tests it moved some heavy elements' by next to nothing, and Bi's in Bi₂Se₃ by over half.", "The remaining notes are on the crystal's structure and ground state.", "Few compounds of Pa have been made, so a missing competing phase is likelier than usual.", "r²SCAN puts the magnetic metals Cr, Fe and Co too low in energy beside many of their compounds, so one that has been made can seem unstable, most of all where that element is among its competing phases.", "DFT can miss strong correlation in the 5f bands of protactinium, so the real states at the Fermi level may be quite different."], "values": {"sites": {"Fe": {"isomer_shift_mm_per_s": 0.16, "quadrupole_splitting_mm_per_s": -0.37, "Vzz_1e21_V_per_m2": -2.25, "asymmetry": 0, "Vzz_axis": "along c"}}}, "structure": {"cell": {"a": 3.877, "c": 9.3}, "sites": [["Pa", "2a", 0, 0, 0], ["Mn", "2c", 0, 0.5, 0.25], ["Fe", "2d", 0, 0.5, 0.75], ["P", "4e", 0, 0, 0.3642]], "relaxed_in": "r²SCAN", "starting_structure": "a calculated one from the Alexandria database"}, "ground_state": {"method": "r²SCAN", "program": "dft", "energy_above_hull_meV_per_atom": 81, "magnetic_order": "none"}, "notes_on_the_results": {"notes": ["By Löwdin's projections, Fe's d orbitals hold 7.08 electrons, and dxy + dx²−y² − (dxz + dyz)/2 − dz² is −0.10, with z along the axis of Vzz. These counts move charge from anions to cations, so they compare only between sites with like neighbours, and to about 0.03 electron. A positive imbalance makes Vzz more positive, but uneven p orbitals, which aren't counted, often outweigh it."]}, "run_times": {"this_property": ["r²SCAN single point with electric field gradients, 2 runs (5 atoms): 84 s (3,087 k-points) and 2.2 min (5,400 k-points) on 4 vCPUs (Intel Xeon).", "r²SCAN single point (5 atoms, 1,600 k-points): 72 s on 4 vCPUs (Intel Xeon).", "Together these used 19 vCPU-minutes."]}}